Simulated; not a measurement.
{"formula": "Pb0.489Ca0.511Se", "space_group": "Fm-3m", "property": "random alloy", "of": {"alloy": "Pb1-xCaxSe", "x": 0.511}, "method": {"name": "r²SCAN+rVV10 on a special quasirandom cell of 90 atoms, at 0 K and without the entropy of mixing; the gap is HSE06's without spin–orbit coupling, self-consistent on one k-point, plus what a dense mesh adds in the end members, and with degenerate band edges averaged", "program": "The DFT code, and icet 4.0 for the arrangement", "known_error": "In our tests on seven alloys with a gap and no moments, whose interaction parameters were between 0 and 0.25 eV, those lay 0.03 eV from measured or fitted values on average, usually above."}, "notes": ["The distances are means over each shared site's 6 nearest atoms.", "The formation energy is relative to fcc Pb, fcc Ca and trigonal Se.", "Our list of phases has no other structure of this formula, so none was compared."], "structure": {"cell": {"a": 6.036}, "sites": [[{"Pb": 0.489, "Ca": 0.511}, "4a", 0, 0, 0], ["Se", "4b", 0.5, 0.5, 0.5]], "relaxed_in": "r²SCAN+rVV10", "starting_structure": "one between the relaxed PbSe and CaSe, both begun in the structure of PbSe, which is a measured one from the Crystallography Open Database"}, "values": {"band_gap_eV": null, "end_members_gaps_in_this_structure_eV": {"PbSe": 0.72, "CaSe": 2.96}, "mixing_energy_meV_per_atom": 17.6, "interaction_parameter_eV_per_shared_site": 0.141, "formation_energy_eV_per_atom": -1.504, "density_g_per_cm3": 6.06, "volume_Å3_per_atom": 27.49, "volume_above_vegards_law_percent": 0.8, "mean_nearest_neighbour_distances_Å": {"Pb–Se": 3.06, "Ca–Se": 2.98}}, "ground_state": {"method": "r²SCAN+rVV10", "program": "dft", "energy_above_hull_meV_per_atom": 18}, "notes_on_the_results": {"notes": ["Its gap in HSE06 has no value. Taken as they stand, this cell's levels give 2.27 eV, but that is 0.4 eV above the line between the end members' gaps, and so small a cell probably lacks the clusters that would narrow it.", "The structure is the supercell's average, in PbSe's symmetry, and the atoms lie up to 0.15 Å from its sites. A learned potential took the relaxation's first steps, and DFT finished it."]}, "run_times": {"this_property": ["r²SCAN+rVV10 single point, 8 runs (2 atoms): from 3 s (6×6×6 k-mesh, spin-polarised) to 9 s (360 k-points) on 4 vCPUs (AMD EPYC), summing to 43 s.", "r²SCAN+rVV10 relaxation, 4 runs (2 atoms): from 5 s (5×5×5 k-mesh, 2 steps) to 10 s (7×7×7 k-mesh, 4 steps) on 4 vCPUs (AMD EPYC), summing to 27 s.", "r²SCAN+rVV10 relaxation (90 atoms, 2×2×2 k-mesh, 5 steps): 2.7 min on 16 vCPUs (AMD EPYC).", "r²SCAN+rVV10 single point with band energies, 6 runs (2 atoms): from 3 s (7×7×7 k-mesh, bands at 73 k-points) to 6 s (45 k-points, bands at 3 k-points) on 4 vCPUs, summing to 26 s.", "r²SCAN+rVV10 single point with band energies (90 atoms, 1 k-point, bands at 4 k-points): 60 s on 16 vCPUs (AMD EPYC).", "r²SCAN+rVV10+SOC single point with band energies, 3 runs (2 atoms): from 4 s (6×6×6 k-mesh, bands at 6 k-points) to 8 s (45 k-points, bands at 3 k-points) on 4 vCPUs (AMD EPYC), summing to 19 s.", "r²SCAN+rVV10+SOC single point with band energies (90 atoms, 1 k-point, bands at 1 k-point): 2.8 min on 16 vCPUs (AMD EPYC).", "The learned potential PET-MAD, first guess at the structure, which DFT may not use (2 atoms): 11 s on 4 vCPUs (AMD EPYC).", "The learned potential PET-MAD, relaxations of the shaken end members, with the choice of their supercell (90 atoms): 35 s on 4 vCPUs (AMD EPYC).", "HSE06 single point with band energies, 4 runs (2 atoms, bands at 3 k-points): from 9 s (6×6×6 k-mesh) to 11 s (45 k-points) on 16 vCPUs (AMD EPYC), summing to 40 s.", "icet and the learned potential PET-MAD, search for a special quasirandom structure, and its relaxation to start DFT from (90 atoms): 35 s on 4 vCPUs (AMD EPYC).", "HSE06 single point with unfolded bands (90 atoms, 1 k-point, bands at 1 k-point): 20 min on 32 vCPUs (AMD EPYC).", "Together these used 13 vCPU-hours.", "Of these, the runs added for a random alloy's supercell (methods run: r²SCAN+rVV10, a learned potential, HSE06, r²SCAN+rVV10+SOC) used 13 vCPU-hours.", "A calculation may also rest on runs that weren't added for it.", "Its runs, timed or not, include those on its pure end members."]}}